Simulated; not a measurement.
{"formula": "C10H7BrN2O2", "space_group": "P-1", "property": "electric field gradients and quadrupole couplings", "method": {"name": "r²SCAN+rVV10", "program": "dft", "known_error": "In our tests on 74 crystals, 83 quadrupole couplings of various elements lay typically 10% from the measured ones, and within 25% four times in five, though small ones can be far off."}, "notes": ["The gradients are for atoms at rest. Vzz is the tensor's principal value of largest size. A coupling is the size of eQVzz/h, for the isotope's tabulated quadrupole moment Q (Stone, IAEA, INDC(NDS)-0833, 2021). A site's number counts its element's sites in the structure's order.", "Our tests had no ²H, and no ¹⁴N in a molecule. Where water or a CH₃, NH₃ or NH₄ group turns, a measured coupling is an average, and can be far smaller."], "caution": "Some of these results are doubtful; see the notes after them.", "values": {"sites": {"C1": {"Vzz_1e21_V_per_m2": 2.54, "asymmetry": 0.21}, "C2": {"Vzz_1e21_V_per_m2": 3.49, "asymmetry": 0.41}, "C3": {"Vzz_1e21_V_per_m2": -2.9, "asymmetry": 0.2}, "C4": {"Vzz_1e21_V_per_m2": 2.89, "asymmetry": 0.73}, "C5": {"Vzz_1e21_V_per_m2": 2.41, "asymmetry": 0.24}, "C6": {"Vzz_1e21_V_per_m2": 1.62, "asymmetry": 0.93}, "C7": {"Vzz_1e21_V_per_m2": 3.27, "asymmetry": 0.99}, "C8": {"Vzz_1e21_V_per_m2": 2.21, "asymmetry": 0.24}, "C9": {"Vzz_1e21_V_per_m2": -3.73, "asymmetry": 0.33}, "C10": {"Vzz_1e21_V_per_m2": 2.63, "asymmetry": 0.2}, "H1": {"Vzz_1e21_V_per_m2": 2.91, "asymmetry": 0.06, "isotope": "2H", "quadrupole_coupling_size_MHz": 0.201, "highest_NQR_line_MHz": 0.153}, "H2": {"Vzz_1e21_V_per_m2": 3.02, "asymmetry": 0.06, "isotope": "2H", "quadrupole_coupling_size_MHz": 0.208, "highest_NQR_line_MHz": 0.159}, "H3": {"Vzz_1e21_V_per_m2": 2.9, "asymmetry": 0.04, "isotope": "2H", "quadrupole_coupling_size_MHz": 0.201, "highest_NQR_line_MHz": 0.152}, "H4": {"Vzz_1e21_V_per_m2": 2.92, "asymmetry": 0.22, "isotope": "2H", "quadrupole_coupling_size_MHz": 0.202, "highest_NQR_line_MHz": 0.163}, "H5": {"Vzz_1e21_V_per_m2": 2.81, "asymmetry": 0.08, "isotope": "2H", "quadrupole_coupling_size_MHz": 0.194, "highest_NQR_line_MHz": 0.15}, "H6": {"Vzz_1e21_V_per_m2": 2.9, "asymmetry": 0.06, "isotope": "2H", "quadrupole_coupling_size_MHz": 0.201, "highest_NQR_line_MHz": 0.154}, "H7": {"Vzz_1e21_V_per_m2": 2.8, "asymmetry": 0.07, "isotope": "2H", "quadrupole_coupling_size_MHz": 0.194, "highest_NQR_line_MHz": 0.149}, "O1": {"Vzz_1e21_V_per_m2": 13.8, "asymmetry": 0.46, "isotope": "17O", "quadrupole_coupling_size_MHz": 8.52, "highest_NQR_line_MHz": 2.46}, "O2": {"Vzz_1e21_V_per_m2": -13.5, "asymmetry": 0.18, "isotope": "17O", "quadrupole_coupling_size_MHz": 8.38, "highest_NQR_line_MHz": 2.5}, "N1": {"Vzz_1e21_V_per_m2": -10.4, "asymmetry": 0.27, "isotope": "14N", "quadrupole_coupling_size_MHz": 5.13, "highest_NQR_line_MHz": 4.2}, "N2": {"Vzz_1e21_V_per_m2": -8.43, "asymmetry": 0.67, "isotope": "14N", "quadrupole_coupling_size_MHz": 4.17, "highest_NQR_line_MHz": 3.82}, "Br": {"Vzz_1e21_V_per_m2": 72.3, "asymmetry": 0.09, "Vzz_axis": "towards a neighbouring C", "isotope": "79Br", "quadrupole_coupling_size_MHz": 540, "highest_NQR_line_MHz": 270}}}, "structure": {"cell": {"a": 5.851, "b": 7.409, "c": 11.299, "alpha": 76.85, "beta": 77.7, "gamma": 86.46}, "sites": [["C", "2i", 0.0237, 0.4482, 0.3583], ["C", "2i", 0.024, 0.9485, 0.7349], ["C", "2i", 0.0455, 0.6184, 0.1476], ["C", "2i", 0.0638, 0.1177, 0.1358], ["C", "2i", 0.0822, 0.4402, 0.7312], ["C", "2i", 0.1479, 0.9485, 0.3128], ["C", "2i", 0.2569, 0.396, 0.327], ["C", "2i", 0.2793, 0.5631, 0.1169], ["C", "2i", 0.349, 0.9491, 0.2129], ["C", "2i", 0.3852, 0.4505, 0.2066], ["H", "2i", 0.0763, 0.5968, 0.5483], ["H", "2i", 0.1457, 0.8764, 0.4073], ["H", "2i", 0.1987, 0.9187, 0.6885], ["H", "2i", 0.2262, 0.2125, 0.9093], ["H", "2i", 0.2623, 0.3953, 0.7068], ["H", "2i", 0.3778, 0.6129, 0.0237], ["H", "2i", 0.4335, 0.5929, 0.8172], ["O", "2i", 0.29, 0.054, 0.1039], ["O", "2i", 0.4581, 0.1215, 0.7888], ["N", "2i", 0.0446, 0.778, 0.9431], ["N", "2i", 0.0661, 0.2694, 0.9397], ["Br", "2i", 0.4003, 0.2461, 0.4527]], "relaxed_in": "r²SCAN+rVV10", "starting_structure": "a measured one from the Crystallography Open Database"}, "ground_state": {"method": "r²SCAN+rVV10", "program": "dft", "energy_above_hull_meV_per_atom": 346, "magnetic_order": "none"}, "notes_on_the_results": {"notes": ["By Löwdin's projections, Br's p orbital along the axis of Vzz holds 1.22 electrons, and the two across it 1.94 each on average. These counts move charge from anions to cations, so they compare only between sites with like neighbours, and to about 0.03 electron. In our tests such counts followed large changes of a gradient, but not always those of about 10%.", "Where the asymmetry is near 1, Vzz's sign and axis say little.", "The remaining notes are on the crystal's structure and ground state.", "In our tests on crystals of molecules, so narrow a gap in r²SCAN+rVV10 was typically 25 to 40% narrower than HSE06's, which may itself be too narrow."]}, "run_times": {"this_property": ["r²SCAN+rVV10 single point with electric field gradients (44 atoms, 96 k-points): 21 s on 16 vCPUs (AMD EPYC).", "r²SCAN+rVV10 single point (44 atoms, 96 k-points): 30 s on 16 vCPUs (AMD EPYC).", "Together these used 14 vCPU-minutes."]}}